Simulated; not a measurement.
{"material": "amorphous Ge₃₆Se₃₆Te₂₈", "nominal_atomic_percent": {"Ge": 36.0, "Se": 36.0, "Te": 28.0}, "how_its_cells_were_made": "A learned potential (a NEP) cooled 6 melts of about 100 atoms (starting temperature 1200 K) at 0.7 K/ps, under 0.3 GPa, and another, PET-MAD, annealed them. VASP, in r²SCAN+rVV10 without spin, then relaxed each glass's atoms and volume at 0 K. The melts were cooled under a load, which was chosen to bring six trial glasses near their measured densities. So fast a quench leaves more disorder than a real glass has, and the composition may really crystallise or unmix.", "cell": "Number 5 of 6. One cell's values scatter about the glass's.", "atoms_in_the_cell": {"Ge": 36, "Se": 36, "Te": 28}, "structure": {"method": "A learned potential's quench, last relaxed in r²SCAN+rVV10 by our DFT code.", "cubic_cell_side_angstrom": 14.541, "positions_angstrom": {"Ge": [[5.8, 3.71, 13.86], [10.31, 7.32, 6.66], [8.94, 5.49, 14.38], [12.42, 0.4, 11.89], [7.13, 8.13, 8.09], [1.92, 4.16, 0.73], [10.79, 7.83, 9.78], [11.34, 6.72, 12.0], [12.18, 0.16, 5.76], [2.35, 0.37, 0.82], [4.21, 3.3, 1.14], [0.99, 5.18, 4.03], [12.85, 5.05, 5.56], [0.79, 9.99, 12.39], [9.37, 11.28, 0.68], [3.16, 10.91, 1.95], [4.03, 5.95, 6.0], [12.57, 12.09, 14.15], [11.93, 11.9, 3.19], [0.56, 7.95, 9.95], [13.26, 14.12, 7.95], [10.32, 10.59, 7.59], [6.25, 4.19, 9.94], [3.08, 6.52, 8.18], [0.18, 12.32, 5.31], [5.63, 7.02, 1.53], [4.23, 11.15, 12.91], [6.88, 11.79, 9.7], [6.82, 0.76, 8.15], [12.11, 3.61, 13.62], [12.03, 7.04, 0.7], [6.98, 0.92, 11.57], [6.42, 12.1, 0.99], [1.01, 2.27, 12.89], [7.67, 4.09, 2.95], [3.91, 9.52, 9.82]], "Se": [[1.77, 8.52, 7.97], [12.24, 13.51, 1.49], [13.37, 6.46, 13.15], [3.88, 9.55, 0.11], [10.5, 11.58, 13.15], [2.79, 4.06, 5.1], [5.21, 13.15, 13.75], [13.78, 10.61, 3.9], [1.82, 4.51, 12.91], [8.04, 2.23, 9.59], [13.78, 9.83, 10.58], [5.2, 4.76, 2.74], [5.17, 2.71, 11.79], [11.06, 4.67, 1.09], [13.94, 13.28, 12.64], [2.23, 11.84, 11.84], [12.09, 8.55, 7.75], [5.02, 12.07, 2.91], [1.4, 6.17, 1.86], [4.14, 1.16, 2.17], [10.09, 7.84, 13.72], [13.66, 11.85, 7.41], [4.88, 7.16, 9.6], [2.77, 0.69, 13.02], [8.4, 13.33, 1.41], [10.61, 10.12, 2.34], [9.56, 6.1, 8.57], [4.46, 3.32, 8.48], [13.66, 3.71, 3.75], [8.84, 9.07, 6.08], [13.92, 2.17, 11.19], [7.38, 10.03, 0.35], [5.8, 10.05, 11.53], [10.72, 12.98, 4.9], [0.03, 6.72, 5.55], [10.84, 6.08, 4.74]], "Te": [[4.62, 8.11, 4.64], [0.15, 2.07, 0.85], [6.94, 12.78, 5.38], [12.34, 3.5, 7.57], [14.37, 0.22, 4.4], [10.63, 1.21, 13.5], [5.89, 6.22, 13.41], [11.28, 14.35, 9.64], [13.96, 9.91, 0.1], [7.86, 2.72, 0.55], [5.17, 14.12, 9.84], [5.95, 2.09, 6.07], [6.61, 6.04, 6.12], [9.27, 9.93, 10.06], [10.6, 2.2, 5.83], [2.16, 9.25, 3.67], [2.27, 7.9, 11.98], [2.84, 14.5, 6.77], [2.69, 11.89, 5.8], [8.26, 6.7, 2.29], [10.34, 4.36, 11.7], [5.63, 10.47, 7.68], [1.3, 12.59, 1.3], [7.5, 0.69, 4.18], [13.85, 5.75, 9.55], [8.55, 13.41, 7.53], [1.9, 4.42, 9.18], [1.08, 0.37, 8.85]]}}, "density": {"method": "The volume that VASP's r²SCAN+rVV10 gave after the learned potential's quench.", "known_error": "It was about 4% under the measured density in 32 chalcogenide glasses and films.", "g_per_cm3": 4.88}, "thermal_conductivity": {"method": "Calculated by the harmonic theory of Allen and Feldman, in r²SCAN+rVV10 without spin, by our plane-wave PAW DFT code. That relaxed the cell's atoms again at its volume, to 0.003 eV/Å, and found its force constants by perturbation theory, at 300 eV and Γ. They were interpolated to 4×4×4 wavevectors, with the long-ranged forces of the Born charges. A mode's diffusivity sums its couplings to the others by the heat flux, and we gave that sum's delta function a Gaussian's standard deviation of 0.36 meV, which is four spacings of the lower half of the modes. The modes have Bose–Einstein statistics, and the structure is frozen at every temperature. Anharmonicity, the long free paths of sound waves, any electrons' heat and a film's interfaces are left out.", "known_error": "It usually reads low, and it failed its check on changes. For about 35 chalcogenide glasses and films at room temperature, it gave a median of about 0.75 of the measured value, and 0.6 to 1.15 for eight in ten. Most bulk selenides read about 0.7, as did Ge₂Sb₂Te₅, the best-measured film, while one laboratory's films and two Te-rich glasses mostly read high. It followed the changes among bulk Ge–Ga–Se glasses, but among like tellurides it did worse than assuming none. Other temperatures are unchecked, and many such glasses soften or crystallise below 600 K.", "at_300_k_w_per_m_k": 0.135, "along_x_y_and_z_at_300_k_w_per_m_k": [0.146, 0.125, 0.134], "by_temperature_w_per_m_k": {"100 K": 0.123, "150 K": 0.13, "200 K": 0.132, "250 K": 0.134, "300 K": 0.135, "400 K": 0.135, "500 K": 0.136, "600 K": 0.136}}, "dielectric_response": {"method": "Perturbation theory in r²SCAN+rVV10 by our DFT code, on one shifted k-point, with the ions' part from the harmonic modes at Γ. One soft mode can dominate that part in a cell.", "known_error": "These weren't checked against measurements, and defect levels in a quenched cell's gap can inflate them. In 99 chalcogenide cells the electronic constant was a median 6% above that of a method in VASP, and the static one 9%.", "electronic_dielectric_constant": 10.7, "static_dielectric_constant": 17.6, "mean_born_charges_e": {"Ge": 2.23, "Se": -1.6, "Te": -0.81}}, "run_times": ["r²SCAN+rVV10 relaxation, perturbation theory with a field and Allen–Feldman sums in our DFT code (100 atoms): 1,134 s on 16 vCPUs (AMD EPYC)."]}